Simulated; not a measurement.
{"formula": "BaGa2As2", "space_group": "P2_1/c", "property": "point defect", "of": {"defect": "interstitial H"}, "method": {"name": "r²SCAN+rVV10 supercell at one k-point, searched from several starting structures in PBEsol, corrected for its size, and set against HSE06's band edges", "program": "VASP 6.6.1, with our DFT code for the band edges and the permittivity, and pydefect 0.10.1 for the correction", "known_error": "Hydrogen's levels were 0.07 eV from measured ones on average in eight semiconductors; formation energies were 0.5 eV off for Schottky and Frenkel pairs, nearly all in halides, and a like calculation of neutral oxygen vacancies was 0.8 eV off."}, "notes": ["Charges from +1 to −1 were calculated, in a supercell of 60 atoms whose images lie 9.9 Å apart. There, at one mean-value k-point, away from Γ, VASP relaxed 14 defect structures with PBEsol, and then, with r²SCAN+rVV10, the best at each charge that the defect held. A relaxation stops, often at its first step in the second functional, once it is predicted to gain under 4 meV more in the first or 8 meV in the second, and that gain is counted. One that runs out of steps may have up to 50 meV left. The size correction (after Kumagai and Oba) uses a static permittivity of 18 to 21 by axis.", "H₂ is taken as no richer than at 1000 K and 1 bar, and all else is at 0 K.", "Only its likeliest places were calculated, so a lower one may have been missed. Only the nearest neighbours are listed, so longer bonds may be left out.", "The remaining notes are on the crystal's structure and ground state.", "The gap in r²SCAN+rVV10 is typically 20 to 30% too narrow, by our tests."], "caution": "The crystal's structure or ground state is in some doubt; see the notes after the results.", "structure": {"cell": {"a": 7.475, "b": 9.888, "c": 7.627, "beta": 115.39}, "sites": [["Ba", "4e", 0.0867, 0.1009, 0.2808], ["Ga", "4e", 0.4378, 0.0137, 0.7593], ["Ga", "4e", 0.4446, 0.7101, 0.8691], ["As", "4e", 0.2351, 0.6805, 0.0488], ["As", "4e", 0.2881, 0.1106, 0.9695]], "relaxed_in": "r²SCAN+rVV10", "starting_structure": "a measured one from the Crystallography Open Database"}, "values": {"host_band_gap_eV": 1.73, "stable_charges": [1, -1], "transition_levels": [{"charges": "+1/-1", "above_valence_band_eV": 0.84, "below_conduction_band_eV": 0.89}], "formation_energy_with_fermi_level_at_valence_band_top_eV": {"+1": 0.65, "0": 2.21, "-1": 2.34}, "formation_energy_with_fermi_level_in_mid_gap_eV": 1.48, "growth_for_these_energies": {"favours_the_defect": "most", "chemical_potentials_from_elements_at_0_K_eV": {"H": -0.71}, "in_equilibrium_with": ["H₂ gas at 1000 K and 1 bar"]}}, "ground_state": {"method": "r²SCAN+rVV10", "program": "our DFT code", "energy_above_hull_meV_per_atom": 0, "magnetic_order": "none"}, "notes_on_the_results": {"notes": ["Aligned by the mean electrostatic potential, HSE06's valence-band top lies 0.13 eV below r²SCAN+rVV10's, and its conduction-band bottom 0.15 eV above r²SCAN+rVV10's, whose gap is 1.45 eV with the supercell's settings. Unless it is said below, a deep level stays put while those edges move, so its depth changes by that edge's shift.", "The level (+1/−1) takes more than one electron at once (negative U), and there the charge 0 lies 0.71 eV higher.", "At a charge of +1, it has 2 Ga at 1.69 Å. At a charge of −1, it has 1 Ga at 1.73 Å.", "The remaining notes are on the crystal's structure and ground state.", "Learned potentials relaxed some other structures of this formula and put them higher, and DFT didn't calculate them, so one may still be lower."]}, "run_times": {"this_property": ["Our DFT code, r²SCAN single point, 2 runs (20 atoms): 14 s (3×3×3 k-mesh) and 37 s (90 k-points) on 4 vCPUs.", "Our DFT code, r²SCAN single point with band energies, 4 runs (20 atoms): from 20 s (3×3×3 k-mesh, bands at 26 k-points) to 63 s (3×3×3 k-mesh, bands at 44 k-points) on 4 vCPUs, summing to 2.4 min.", "Our DFT code, r²SCAN single point with band energies, 2 runs (20 atoms, 3×3×3 k-mesh): 9 s (bands at 17 k-points) and 13 s (bands at 44 k-points) on 16 vCPUs (AMD EPYC).", "Our DFT code, HSE06 single point with band energies (20 atoms, 3×3×3 k-mesh, bands at 4 k-points): 3.0 min on 32 vCPUs (AMD EPYC).", "Our DFT code, r²SCAN DFPT Γ-point phonons, permittivity and Born charges with their ground state (20 atoms, 45 k-points, 144-point k-mesh for the density and further k-points of its own for the field's response): 14 s on one H100 GPU.", "pydefect, finite-size charge corrections, 14 runs: 2 to 3 s each on 4 vCPUs (AMD EPYC), summing to 34 s.", "Its runs, timed or not, include those on the perfect crystal, and any on an element, but not those behind its hull of competing phases."]}}